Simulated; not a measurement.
{"step": "CH3C(CH3)NH* → CH3C(CH3)N* + H*", "face": "Ni₂Al₃(10-11)", "about": "Part of a network of reactions for the thermal atomic layer deposition of Ni2Al3 on itself. The slab was cut from the crystal at rev-vdW-DF2's lattice (a = 4.023, c = 4.895 Å), and is 8.5 Å thick, with its lowest 56% of atoms held and Al outermost. In rev-vdW-DF2 it had the lowest surface energy of 27 endings of 9 low-index faces that aren't polar, each in its smallest cell, at chemical potentials midway between those of the film's equilibria with its two neighbouring solids. In rev-vdW-DF2's tests of this slab with Cl, CO and an adatom, a finer k-mesh than the energies' moved an energy of adsorption by up to 0.01 eV (0.9%), a wider cell (where the site was the same) by 0.01 eV (0.9%), and more held layers by 0.04 eV (2.9%), where the percentages are of those energies' mean size.", "method": "Plane-wave PAW DFT in our DFT code. rev-vdW-DF2 made the structures and vibrations, from starts that learned potentials proposed, and r²SCAN+rVV10, optB88-vdW and RPBE are single points on those structures. optB88-vdW is close kin to rev-vdW-DF2, so their agreement shows little, and RPBE has no dispersion, so it binds large fragments too weakly. A star marks what is adsorbed. Each fragment is alone in its cell on a clean face, where a film that grows is crowded and rough. Energies are electronic, with no zero-point energy unless they say so. The slab is Al60Ni30, with its lowest 50 atoms held, in a cell of 1.21 nm² by 27.5 Å, with a dipole correction. Its k-mesh is 2×2 shifted for structures and 3×3 for energies, which are extrapolated from a Gaussian smearing of 0.2 eV. Each energy had a search for lower electronic states. rev-vdW-DF2's also tested for a magnet, and the other methods have spin only where it found one. Wavenumbers are with the slab held still, so by the reduced mass the stretch of a bond to one of its atoms is too low, by up to about half where that atom is much the lighter. Reactants and products are each at their lowest found, and apart, from runs that aren't among those timed here. Free molecules and solids were relaxed in rev-vdW-DF2 too, in cells and meshes of their own, and each method has one cutoff for them and the slab. Atoms count as bonded within 1.22 times the sum of their covalent radii plus 0.1 Å, and hollows of different stacking aren't told apart.", "search": "The learned potential PET-MAD began 18 scans and 40 guesses with the bonds half made, and refined the lowest, which it also tried at 24 other places. Another learned potential climbed from 32 copies of the lowest tops. DFT tried 3 of the lowest paths, and a lower one may exist. Moves between sites and conformers are taken to be faster than the step. One calculator jumped between all these structures, which is the likely cause of any warning on its trajectory's energy.", "known_errors": ["Against 15 barriers of small molecules on Ru, Rh, Ir and NiAl, derived from measurements (three are those of functionals that match molecular beams, one of them RPBE), the mean absolute error was 0.41 eV (46% of the mean size) in rev-vdW-DF2, 0.50 (55%) in r²SCAN+rVV10, 0.35 (39%) in optB88-vdW and 0.16 (18%) in RPBE. On average rev-vdW-DF2 put the 7 from the gas 0.56 eV (77%) too low, the 5 splittings on the surface 0.29 eV (31%) too low and the 3 recombinations 0.28 eV (22%) too high. In rev-vdW-DF2, 29 differences between them of over 0.2 eV (0.87 on average) were 58% off, and 86% had the right sign. So rev-vdW-DF2 missed our pass mark (0.2 eV and 25%, with differences under 50% off and 85% right in sign). RPBE met it. Trends between faces are barely tested. No measured case had a halogen, a precursor or a large ligand, or was on Mo or a silicide.", "A random 162 steps were searched again on PET-MAD alone, about three times as hard and from another seed. In rev-vdW-DF2 its top was over 0.1 eV lower (about 14% of a typical barrier) in 24, and that much higher in 11. Only 10 of the lower ones were converged saddles that lead to the products, and those were at most 0.5 eV lower.", "As a test of the program alone, VASP made r²SCAN+rVV10 single points on the same structures for 1099 steps of smaller fragments without spin. Its barriers differed from our DFT code's by a mean 0.004 eV (0.6% of their mean size), and by at most 0.03."], "outcome": "The top is a saddle that was converged on DFT's forces, with a negative curvature along its mode. DFT relaxations from its two sides gave the structures before and after it. Those could stop at 0.05 eV/Å, so either may be a shelf and no true minimum.", "top_above_the_reactants_eV": {"rev-vdW-DF2": 1.54, "r²SCAN+rVV10": 1.64, "optB88-vdW": 1.55, "RPBE": 1.62, "range": "0.10 eV, 6% of their mean size (0.10 eV without RPBE)"}, "top_above_the_free_molecule_eV": {"rev-vdW-DF2": -0.76, "r²SCAN+rVV10": -0.76, "optB88-vdW": -0.83, "RPBE": 0.27, "range": "1.10 eV, 168% of their mean size (0.07 eV without RPBE)", "signs": "differ, but only by RPBE's"}, "reaction_energy_eV": {"rev-vdW-DF2": -0.1, "r²SCAN+rVV10": -0.18, "optB88-vdW": -0.16, "RPBE": 0.01, "range": "0.19 eV, 169% of their mean size (0.08 eV without RPBE)", "signs": "too near zero to tell"}, "rates": {"about": "By transition-state theory, at kT/h over the highest in free energy of the top and the two sides, with no tunnelling, diffusion or count of equivalent paths. Where two fragments meet, a constant is per site, and is to be multiplied by both coverages. The adsorbate's atoms vibrate harmonically on a rigid slab, with imaginary modes and those under 50 cm⁻¹ raised to that, which understates the entropy of what is loosely bound.", "°C": [200, 300, 400], "forward": {"rev-vdW-DF2_zero_point_change_to_the_top_eV": -0.2, "rev-vdW-DF2_prefactor_over_the_top_at_300_°C_per_s": "1.8e+13", "log10_rate_constant_per_s": {"rev-vdW-DF2": [-1.1, 1.5, 3.3], "r²SCAN+rVV10": [-2.2, 0.6, 2.5], "optB88-vdW": [-1.2, 1.4, 3.2], "RPBE": [-2.0, 0.8, 2.7], "range": [1.1, 0.9, 0.8], "range_without_RPBE": [1.1, 0.9, 0.8]}}, "backward": {"rev-vdW-DF2_zero_point_change_to_the_top_eV": -0.04, "rev-vdW-DF2_prefactor_over_the_top_at_300_°C_per_s": "1.0e+13", "log10_rate_constant_per_s": {"rev-vdW-DF2": [-4.1, -1.1, 1.0], "r²SCAN+rVV10": [-6.0, -2.7, -0.3], "optB88-vdW": [-4.8, -1.7, 0.5], "RPBE": [-3.8, -0.8, 1.3], "range": [2.2, 1.9, 1.6], "range_without_RPBE": [1.9, 1.6, 1.3]}}, "from_the_gas": {"about": "Of an ideal gas that is trapped at every collision, and then either leaves or takes this step, on 15 sites a nm².", "collisions_per_site_and_s_at_10_Pa": [11000.0, 9700.0, 9000.0], "log10_chance_per_collision": {"rev-vdW-DF2": [0.0, 0.0, 0.0], "r²SCAN+rVV10": [0.0, 0.0, 0.0], "optB88-vdW": [0.0, 0.0, 0.0], "RPBE": [-6.7, -6.3, -6.1], "range": [6.7, 6.3, 6.1], "range_without_RPBE": [0.0, 0.0, 0.0]}}}, "in_rev-vdW-DF2": {"apart": {"CH3C(CH3)NH*": "C to 1 Al; N to 2 Al", "CH3C(CH3)N*": "C to 1 Al; N to 4 Al", "H*": "H to 1 Al"}, "along_the_path": {"before": {"eV_against_the_top_on_the_structures_mesh": -0.62, "parting_N10–H11_Å": 1.04, "bonded": "C to 1 Al; N to 3 Al"}, "top": {"eV_against_the_top_on_the_structures_mesh": 0.0, "parting_N10–H11_Å": 1.47, "bonded": "C to 1 Al; N to 3 Al; H to 1 Al"}, "after": {"eV_against_the_top_on_the_structures_mesh": -1.6, "parting_N10–H11_Å": 2.92, "bonded": "C to 1 Al; N to 4 Al; H to 1 Al"}}, "at_the_top": {"bonds_to_the_slab_Å": {"C5–Al(s)": [2.04], "N10–Al(s)": [2.0, 2.0, 2.27], "H11–Al(s)": [1.77]}, "own_bonds_Å": {"C1–C5": 1.52, "C5–C6": 1.52, "C5–N10": 1.48}, "bader_charge_e": -2.18, "bader_charges_e": {"C1": 0.01, "C5": -0.21, "C6": 0.01, "N10": -1.61}, "work_function_eV": {"clean": 3.87, "with_it": 3.77}, "largest_move_of_a_slab_atom_Å": 0.82, "wavenumbers_cm-1": "1330i 102 121 144 225 229 250 269 322 418 521 528 695 732 918 931 966 1051 1154 1159 1310 1340 1357 1410 1418 1429 1435 2875 2880 2931 2933 2992 2996", "structure_Å": "C1 0.00 0.00 2.90; H2 0.48 0.76 3.55; H3 -0.44 -0.78 3.54; H4 0.80 -0.47 2.30; C5 -1.06 0.66 2.03; C6 -2.14 1.28 2.90; H7 -2.62 0.53 3.54; H8 -2.94 1.77 2.30; H9 -1.70 2.06 3.55; N10 -0.50 1.60 1.04; H11 0.20 2.76 1.62; Al(s) -1.59 -0.23 0.26; Al(s) 0.99 0.89 -0.09; Al(s) -1.83 2.57 -0.09; Al(s) 0.83 3.83 0.37"}}, "notes": ["No barrier was sought between the gas and its adsorbed state."], "notes_on_the_results": {"doubts": ["The top moves an atom of the slab by 0.82 Å, so it doesn't simply lie on the face as that was cut."]}, "run_times": ["a search for a fragment's poses with the learned potential PET-MAD (101 atoms): 492 s on 16 vCPUs (AMD EPYC).", "a search for a step's saddles with the learned potential PET-MAD (101 atoms): 1,039 s on 16 vCPUs (AMD EPYC).", "rev-vdW-DF2 search for a saddle and its ends in our DFT code, with the learned potential PET-MAD choosing the steps (101 atoms): 2,098 s on 16 vCPUs (Intel Xeon).", "rev-vdW-DF2 relaxation of a slab in our DFT code (90 atoms): 31 s on 16 vCPUs (AMD EPYC).", "rev-vdW-DF2 single point on a slab in our DFT code, with a search for lower electronic states, 3 runs (90 to 101 atoms): 22 to 619 s each on 16 vCPUs (AMD EPYC, Intel Xeon).", "r²SCAN+rVV10 single point on a slab in our DFT code, with a search for lower electronic states, 2 runs (90 to 101 atoms): 176 to 209 s each on 16 vCPUs (AMD EPYC, Intel Xeon).", "optB88-vdW single point on a slab in our DFT code, with a search for lower electronic states, 2 runs (90 to 101 atoms): 107 to 123 s each on 16 vCPUs (AMD EPYC, Intel Xeon).", "RPBE single point on a slab in our DFT code, with a search for lower electronic states, 2 runs (90 to 101 atoms): 38 to 205 s each on 16 vCPUs (AMD EPYC, Intel Xeon).", "searches for saddles and their ends with a learned potential, and not DFT (101 atoms): 16 s on one shared H100.", "rev-vdW-DF2 force constants of an adsorbate by finite differences in our DFT code, 2 runs (101 atoms): 482 to 667 s each on 16 vCPUs (AMD EPYC)."]}